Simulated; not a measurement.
{"formula": "C7H7BrO", "space_group": "P2_1", "property": "orbital make-up of the electronic states", "method": {"name": "r²SCAN+rVV10, with Löwdin's projections of the states", "program": "our DFT code", "known_error": "In our tests on 61 crystals, our DFT code and VASP agreed within 0.05 eV on a centre and 1 point on a share nine times in ten, but another choice of orbitals often changes a share by 10 to 60% of itself, and typically moves a centre by 0.1 eV, or by 0.3 for an early metal's d and 0.7 for a metal's p."}, "notes": ["Our DFT code projects the states on free atoms' orbitals, made orthogonal by Löwdin's method, and our own script averages over energy, so counts and shares are approximate.", "A shell's centre is the mean energy of the middle 80% of its filled states, over all its element's atoms, and its marks are the means around their 10% and 90% points. Its count includes its share of the bonds, so a formally empty shell has one too.", "Energies are from the valence-band top, and states are counted down to −12 eV. A shell may have gaps between its marks, so its centre is a mean and needn't be a level. Weight in a distant band can pull a mark far out, and the centre too.", "The shares of the highest filled and the lowest empty state are means over any states that are degenerate with them. Those within 0.3 eV can differ, since a flatter band nearby can outweigh that state.", "The rest of the states lies in shells that aren't named, such as most elements' outer s, or in no orbital, as between the atoms.", "These states are calculated without spin–orbit coupling, which would split Br 4p.", "The remaining notes are on the crystal's structure and ground state.", "In a crystal of molecules, the gap in r²SCAN+rVV10 was typically 35 to 45% narrower than by G₀W₀ in our tests."], "caution": "Some of these results are doubtful; see the notes after them.", "structure": {"cell": {"a": 5.969, "b": 4.731, "c": 12.087, "beta": 101}, "sites": [["C", "2a", 0.0145, 0, 0.1565], ["C", "2a", 0.0384, 0.7115, 0.6346], ["C", "2a", 0.1453, 0.2913, 0.3177], ["C", "2a", 0.1702, 0.4122, 0.7966], ["C", "2a", 0.1733, 0.1907, 0.2133], ["C", "2a", 0.1957, 0.5221, 0.6928], ["C", "2a", 0.3388, 0.1975, 0.854], ["H", "2a", 0.0349, 0.9202, 0.0748], ["H", "2a", 0.0602, 0.796, 0.554], ["H", "2a", 0.268, -0.0152, 0.8377], ["H", "2a", 0.3164, 0.257, 0.1764], ["H", "2a", 0.3413, 0.4607, 0.6566], ["H", "2a", 0.4943, 0.2091, 0.8184], ["H", "2a", 0.4655, 0.4137, 0.9895], ["O", "2a", 0.3917, 0.2276, 0.9736], ["Br", "2a", 0.3614, 0.5459, 0.4]], "relaxed_in": "r²SCAN+rVV10", "starting_structure": "a measured one from the Crystallography Open Database"}, "values": {"filled_shells": {"C 2p": {"electrons_per_atom": 2.8, "centre_eV": -4.69, "lower_mark_eV": -9.3, "upper_mark_eV": -0.9}, "H 1s": {"electrons_per_atom": 0.7, "centre_eV": -5.79, "lower_mark_eV": -10.5, "upper_mark_eV": -2.5}, "O 2p": {"electrons_per_atom": 4.8, "centre_eV": -4.07, "lower_mark_eV": -8.7, "upper_mark_eV": -1.2}, "Br 4p": {"electrons_per_atom": 5.0, "centre_eV": -2.3, "lower_mark_eV": -5.5, "upper_mark_eV": -0.7}}, "shares_within_0.3_eV_of_the_valence_band_top_percent": {"C 2p": 66, "Br 4p": 26, "O 2p": 4, "H 1s": 3, "the rest": 1}, "shares_within_0.3_eV_of_the_conduction_band_bottom_percent": {"C 2p": 87, "Br 4p": 1, "H 1s": 1, "the rest": 10}, "shares_of_the_highest_filled_state_percent": {"C 2p": 68, "Br 4p": 25, "O 2p": 3, "H 1s": 3, "the rest": 1}, "shares_of_the_lowest_empty_state_percent": {"C 2p": 89, "Br 4p": 1, "H 1s": 1, "the rest": 10}}, "ground_state": {"method": "r²SCAN+rVV10", "program": "our DFT code", "energy_above_hull_meV_per_atom": 193, "magnetic_order": "none"}, "notes_on_the_results": {"notes": ["What a shell has below the lowest energy that is counted, as in the 2s bands of N, O and F, is left out, so its count can be short. That limit may run through a band here, so the marks and centres of H 1s may depend on it.", "The remaining notes are on the crystal's structure and ground state.", "Its volume ends 6% smaller than in the measured structure from which it began. The calculation leaves out thermal and zero-point expansion."]}, "run_times": {"this_property": ["Our DFT code, r²SCAN+rVV10 single point with density of states (32 atoms, 90 k-points, 600-point k-mesh for the density of states): 73 s on 16 vCPUs (AMD EPYC)."]}}